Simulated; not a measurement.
{"formula": "MnAs2O6", "space_group": "P-31m", "property": "lattice thermal conductivity", "of": {"temperature_K": 600}, "method": {"name": "the phonons' Boltzmann equation with three-phonon, four-phonon and isotope scattering but none by spins, and wave-like tunnelling between branches, on forces from r²SCAN+U", "program": "The DFT code, phono3py 4.13 and FourPhonon 1.3, with our own scripts for the force constants", "known_error": "In our test of r²SCAN near 300 K on 44 crystals that are bonded in three dimensions, it lay typically 13% above single crystals' measured values and 50% above polycrystals', and one in ten was off by a factor of 2. None of those was a metal or a magnet, or held hydrogen."}, "notes": ["The crystal is taken as perfectly ordered, and any mixing of its elements on one kind of site, as in a solid solution, would usually lower the conductivity, and greatly if their masses differ widely.", "The conductivity is a mean over directions, for the perfect lattice as it is at 0 K, whether or not that survives to this temperature.", "The force constants were fitted to the forces in 26 randomly displaced supercells, with Born charges found by perturbation theory with PBEsol+U, on the crystal as relaxed in that, with a U of 3.9 eV on Mn.", "The strongest bonds set the cubic forces' share, which says little of a loosely held atom.", "The carriers' medians are weighted by the heat that each mode carries, and that of the free path needn't be the product of the other two. These medians follow whichever modes still carry the heat, so more scattering can raise them.", "The carriers' speed along a direction is only its part that way, and the figures that name no direction are of the mean.", "Branches are counted from the lowest at each wavevector.", "The phonons' mesh has 1,331 wavevectors, and a listed mode's share of the heat is that of all its equivalent wavevectors together. The modes nearest Γ also stand for the longer waves that the mesh misses, so their shares, and those of the lowest frequencies, depend on the mesh.", "Tunnelling between branches is in the conductivity, and is left out of the shares of the heat and of the medians.", "The grains' walls are taken to scatter every phonon. The values by axis within one grain have the bulk crystal's tunnelling.", "The heat capacity and the diffusivity too are the vibrations' alone.", "Wavevectors q are in the reciprocal axes of the conventional cell.", "The remaining notes are on the crystal's structure and ground state.", "In our tests on oxides of divalent Mn or Ni, the gap in r²SCAN with a U was mostly too narrow, by up to 1.8 eV.", "r²SCAN+U can choose the wrong magnetic order, or give one to a crystal that really has none."], "values": {"conductivity_W_per_m_K": 6.8, "conductivity_by_axis_W_per_m_K": {"a": 8.6, "b": 8.6, "c": 3.3}, "isotopically_pure_conductivity_W_per_m_K": 6.8, "conductivity_in_100_nm_grains_W_per_m_K": 5.6, "conductivity_by_axis_within_one_100_nm_grain_W_per_m_K": {"a": 7.0, "b": 7.0, "c": 2.7}, "frequency_below_which_heat_is_carried_in_100_nm_grains_cm-1": {"50%": 118, "90%": 418}, "percent_of_heat_by_the_lowest_three_branches_in_100_nm_grains": 65, "lattice_thermal_diffusivity_mm2_per_s": 1.9, "isochoric_heat_capacity_MJ_per_m3_K": 3.55, "heat_carriers": {"median_free_path_nm": 13, "median_speed_km_per_s": 3.6, "median_lifetime_ps": 3.8, "percent_of_heat_capacity_that_carries_half_the_heat": 1.9}, "heat_carriers_along_the_best_direction": {"median_speed_km_per_s": 2.9, "median_lifetime_ps": 3.7, "percent_of_heat_capacity_that_carries_half_the_heat": 1.2}, "heat_carriers_along_the_worst_direction": {"median_speed_km_per_s": 2.1, "median_lifetime_ps": 5.1, "percent_of_heat_capacity_that_carries_half_the_heat": 0.61}, "frequency_below_which_heat_is_carried_cm-1": {"50%": 107, "90%": 396}, "percent_of_heat_by_frequency_cm-1": {"0 to 100": 44, "100 to 200": 29, "200 to 300": 11, "300 to 400": 7, "400 to 500": 4, "500 to 600": 3, "over 600": 3}, "percent_of_heat_by_branch": {"1": 19, "2": 24, "3": 28, "4": 1, "5": 1, "6": 1, "7 to 27": 27}, "modes_that_carry_the_most_heat": [{"branch": 3, "at": "q = (1/11, 0, 0)", "equivalent_wavevectors": 6, "frequency_cm-1": 60, "speed_km_per_s": 8.1, "lifetime_ps": 19, "percent_of_heat": 7.1}, {"branch": 3, "at": "q = (1/11, 0, 1/11)", "equivalent_wavevectors": 12, "frequency_cm-1": 66, "speed_km_per_s": 7.4, "lifetime_ps": 8.4, "percent_of_heat": 4.4}, {"branch": 2, "at": "q = (1/11, 0, 0)", "equivalent_wavevectors": 6, "frequency_cm-1": 33, "speed_km_per_s": 4.5, "lifetime_ps": 16, "percent_of_heat": 1.8}, {"branch": 2, "at": "q = (1/11, 0, 1/11)", "equivalent_wavevectors": 12, "frequency_cm-1": 38, "speed_km_per_s": 3.9, "lifetime_ps": 11, "percent_of_heat": 1.6}, {"branch": 1, "at": "q = (1/11, 0, 1/11)", "equivalent_wavevectors": 12, "frequency_cm-1": 38, "speed_km_per_s": 3.8, "lifetime_ps": 11, "percent_of_heat": 1.5}, {"branch": 3, "at": "q = (1/11, 1/11, 0)", "equivalent_wavevectors": 6, "frequency_cm-1": 102, "speed_km_per_s": 7.8, "lifetime_ps": 5.9, "percent_of_heat": 1.5}, {"branch": 2, "at": "q = (2/11, −1/11, 1/11)", "equivalent_wavevectors": 6, "frequency_cm-1": 57, "speed_km_per_s": 4.0, "lifetime_ps": 23, "percent_of_heat": 1.5}, {"branch": 3, "at": "q = (2/11, 0, 1/11)", "equivalent_wavevectors": 12, "frequency_cm-1": 119, "speed_km_per_s": 7.2, "lifetime_ps": 3.8, "percent_of_heat": 1.5}], "heat_capacity_weighted_anharmonic_linewidth_percent_of_frequency": 2.3, "cubic_forces_at_classical_thermal_displacements_percent_of_harmonic": 15, "four_phonon_percent_of_heat_carrying_phonons_scattering": 10, "tunnelling_percent_of_conductivity": 7}, "structure": {"cell": {"a": 4.811, "c": 4.711}, "sites": [["Mn", "1a", 0, 0, 0], ["As", "2d", "1/3", "2/3", 0.5], ["O", "6k", 0.369, 0, 0.284]], "relaxed_in": "r²SCAN+U (U = 1.7 eV on Mn)", "starting_structure": "a calculated one from the Materials Project"}, "ground_state": {"method": "r²SCAN+U", "program": "dft", "energy_above_hull_meV_per_atom": 0, "magnetic_order": "antiferromagnetic"}, "notes_on_the_results": {"notes": ["The forces are those of the antiferromagnetic state that was calculated, at 0 K. Its spins then have less symmetry than the crystal, so the fit averages the force constants over their domains, and misses the harmonic forces by 0.9%. Heat that the spins carry is left out, and so is their scattering of phonons. That scattering would lower the lattice's part, above all where the spins are disordered. In our test at 300 K, MnF₂, MnO and MnTe, and NiO and Fe₂O₃ with a U, came out at 0.7 to 1.4 times their measured conductivities, but Cr₂O₃ at 3.4 times.", "The conductivity would be 11% higher without four-phonon scattering, and unchanged in the relaxation-time approximation.", "Our own correction for the longest sound waves, which phono3py's mesh samples poorly, gives 8% of the conductivity.", "Tunnelling isn't calculated again for the mean values without four-phonon scattering, with one isotope of each element and in grains, but is held at 0.46 W/(m K).", "By the fitted force constants, the lowest optical mode at Γ is 172 cm⁻¹, moving the atoms mostly perpendicular to c, with 82% of its kinetic energy on Mn and 11% on As; and the lowest mode of the waves that double the cell, at A, is 81 cm⁻¹, moving the atoms mostly perpendicular to c, with 63% of its kinetic energy on As and 37% on O.", "A separate calculation of its harmonic spectrum, by frozen waves, found no imaginary mode at its own wavevectors."]}, "run_times": {"this_property": ["Drawing of randomly displaced supercells: 2 s on 4 vCPUs (Intel Xeon).", "r²SCAN+U single point, 30 runs (spin-polarised): from 22 s (108 atoms, 4 k-points) to 1.9 min (180 atoms, 6 k-points) on 16 vCPUs (AMD EPYC), summing to 24 min.", "PBEsol+U single point, 2 runs (36 atoms, spin-polarised): 13 s (36 k-points) and 27 s (120 k-points) on 16 vCPUs (AMD EPYC).", "PBEsol+U relaxation (36 atoms, 36 k-points, spin-polarised, 6 steps): 18 s on 16 vCPUs (AMD EPYC).", "PBEsol+U single point with band energies, 3 runs (36 atoms, 120 k-points, spin-polarised): from 32 s (bands at 15 k-points) to 46 s (bands at 48 k-points) on 16 vCPUs (AMD EPYC), summing to 1.9 min.", "PBEsol+U DFPT permittivity and Born charges with their ground state (36 atoms, 45 k-points, 144-point k-mesh for the field's response in a reduced basis, spin-polarised): 12 min on 32 vCPUs (AMD EPYC).", "phono3py and FourPhonon, phonon Boltzmann transport with three-phonon scattering and randomly sampled four-phonon processes, after a fit of force constants to given forces (9 atoms, 1,331 three-phonon q-points): 3.9 min on 16 vCPUs (Intel Xeon).", "Together these used 15 vCPU-hours."]}}